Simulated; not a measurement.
{"formula": "ZrI2", "space_group": "P-1", "property": "band gap", "method": {"name": "HSE06, without phonons or spin–orbit coupling, but for the values that name the coupling", "program": "dft", "known_error": "We have no test on such magnets, and in our tests on 44 magnetic insulators of 3d metals HSE06 missed the measured gap by 0.7 eV on average."}, "notes": ["That is with the moments along c, and is only an estimate, since a magnet's band edges may be other states in the two methods.", "Coordinates of k are in the reciprocal axes of the conventional cell.", "The remaining notes are on the crystal's structure and ground state.", "r²SCAN+rVV10 can choose the wrong magnetic order, or give one to a crystal that really has none."], "caution": "The crystal's structure or ground state is in some doubt; see the notes after the results.", "values": {"band_gap_eV": 1.07, "gap_type": "indirect, but nearly direct", "valence_top_at": "zone-boundary point k = (0, 0.5, −0.5)", "conduction_bottom_at": "zone-boundary point k = (0.5, 0, 0)", "least_direct_gap_eV": 1.09, "least_direct_gap_at": "zone-boundary point k = (0.5, 0, 0)", "band_gap_with_spin_orbit_eV": 1.06, "sizes_of_the_largest_moments_within_atomic_spheres_μB": {"Zr": 0.34}}, "measured": ["Measured on ZrI2 (α (β-MoTe2 type), P21/m): band gap 0.1 eV (approximate, electrical)."], "structure": {"cell": {"a": 9.008, "b": 9.078, "c": 9.195, "alpha": 107.22, "beta": 107.54, "gamma": 107.25}, "sites": [["Zr", "2i", 0.0258, 0.078, 0.2358], ["Zr", "2i", 0.099, 0.2939, 0.0335], ["Zr", "2i", 0.2958, 0.0324, 0.0966], ["I", "2i", 0.0769, 0.224, 0.6982], ["I", "2i", 0.144, 0.4455, 0.3738], ["I", "2i", 0.2337, 0.685, 0.0796], ["I", "2i", 0.3082, 0.9218, 0.769], ["I", "2i", 0.3745, 0.1466, 0.4476], ["I", "2i", 0.4634, 0.3831, 0.1543]], "relaxed_in": "r²SCAN+rVV10", "starting_structure": "a calculated one from the Materials Project"}, "ground_state": {"method": "r²SCAN+rVV10", "program": "dft", "energy_above_hull_meV_per_atom": 59, "band_gap_eV": 0.69, "band_gap_with_spin_orbit_eV": 0.69, "magnetic_order": "antiferromagnetic", "kind_of_order_is_decided_in_this_method": false}, "notes_on_the_results": {"notes": ["The gap with spin–orbit coupling is HSE06's, less the 0.01 eV that the coupling takes from the gap in r²SCAN+rVV10 on this structure.", "The remaining notes are on the crystal's structure and ground state.", "The crystal's relaxation began in space group R-3 with 18 atoms in the primitive cell, and didn't keep that symmetry.", "The crystal lies 59 meV per atom above another structure of this formula, a measured one (COD 1537359) in space group P2_1/m.", "Against the structure on which the magnetic orders were first compared, the lowest one's relaxation strains the crystal by up to 1.7% and shifts atoms by up to 0.34 Å."]}, "run_times": {"this_property": ["HSE06 single point with band energies (18 atoms, 18 k-points, bands at 10 k-points, spin-polarised): 2.6 min on 32 vCPUs (Intel Xeon)."]}}